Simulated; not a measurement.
{"material": "amorphous SiO₂/largely crystalline HfO₂ with an oxide layer of 75% Eu and 25% U", "family": "dipole layers between amorphous silica and largely crystalline hafnia", "design": {"dopant": "Eu", "codopant": "U", "share": 25}, "added_cations_1e14_per_cm2": {"Eu": 5.44, "U": 1.81}, "method": "Learned potentials made this structure. NEP89 quenched the two films, and PET-MAD relaxed them, and then, with every mass set to 25 u, melted the middle of the stack at 5000 K, held it at 3200 K for 4.5 ps, cooled it to 1400 K in 9 ps and then to 100 K, and relaxed it. r²SCAN in VASP at 420 eV (PAW, Γ point, dipole correction) then relaxed it for up to 12 steps, towards 0.12 eV/Å. Atoms tagged 0 stayed where the potentials put them, and those tagged 2 moved as one body. A threshold shift is the vacuum step of a blank, which is the same stack with a layer of HfO₂, less this stack's. The learned potential is poor for open 4f shells, so it melted Y in place of Eu, and only the DFT relaxation tells the two apart. There Eu is trivalent, with its 4f electrons held in the core, so their levels are left out of the gap. Our DFT code has no PAW file of Eu, Gd or Yb with 4f in the core, so VASP calculated these cells. The undoped ones are our DFT code's.", "check_against_measurements": "This method missed its check: for six elements, differences between mean shifts were 0.32 V off, where 0.25 was allowed and predicting no change gives 0.44. That supports a large change's direction, and not its size. The other quantities are unchecked. No measured shift was compared for Eu. No measured shift was compared for U.", "limits": "There is no silicon channel, gate metal or fixed charge, and the layer was put at the interface by hand. The potentials have no explicit long-range electrostatics. PET-MAD's energies favour large dipoles more than r²SCAN's do, so it probably exaggerates differences between layers. The slab's free faces can set its gap. The melt's height is fixed by an assumed volume for each oxide, which the added thickness mostly repeats.", "note": "This is one small glass. Its step scatters from glass to glass by 0.6 to 1.2 V, depending on the layer, so only the mean of many is a prediction. A state's shares are of its weight inside VASP's PAW spheres, and another division would give other shares.", "zero_of_the_shifts": "The blank only adds HfO₂ to HfO₂, which should shift nothing, yet its vacuum step lies 0.26 ± 0.05 V from that of the stack with no layer, for an unknown cause. So the zero of these shifts is unsure by about that much, and those from the blank were mostly more negative than the measured ones.", "threshold_shift_of_all_cells_V": {"mean": -0.337, "standard_error": 0.071, "cells": 123, "mean_from_the_stack_with_no_layer": -0.099}, "r2SCAN": {"vacuum_step_hafnia_less_silica_eV": -0.787, "slab_gap_eV": 0.895, "highest_filled_state_shares": {"O": 0.93, "Si": 0.0, "Hf": 0.07, "U": 0.0, "Eu": 0.0}, "lowest_empty_state_shares": {"O": 0.03, "Si": 0.0, "Hf": 0.0, "U": 0.97, "Eu": 0.0}, "threshold_shift_V": -0.674, "largest_force_left_eV_per_angstrom": 0.63, "dopants": {"Eu": {"effective_coordination_number": 5.22, "oxygen_bond_angstrom": 2.315, "share_of_its_oxygens_on_Si": 0.41, "share_of_its_oxygens_on_Hf": 0.48}, "U": {"effective_coordination_number": 4.65, "oxygen_bond_angstrom": 2.027, "share_of_its_oxygens_on_Si": 0.33, "share_of_its_oxygens_on_Hf": 0.33}}, "Si_O_Si_bridges": 42, "oxygens_on_one_Si": 12, "O_O_bonds": 0}, "structure_from_the_learned_potentials": {"cell_angstrom": [10.5, 10.5, 29.0], "elements": "O Si O O O O O O O O O O O Si Si Si O O Si Si O O O O Si Si O Si Si O Si O Si O O O O Si O Si Si O O O Si O O O O O Si O O O O O O O Si O Si O Si O O Si Si Si Si O O O Hf O O Hf Hf O O O O O O O O O O O O Hf O O O Hf O Hf O O O O O O Hf O Hf O O Hf Hf Hf O O Hf O O O Hf Hf O O O O Hf O Hf Hf O Hf O Hf O Hf O O Hf Hf O O O Hf O O O Hf U U Eu Eu O O Eu Eu O O O O O O O O Eu O O O O O Eu", "tags": "01100111000100001100110111110001100100111000001010010110000111100011001111121122222111212221111211212221112211212222112211212122112221122211121211111111111111111111111", "positions_angstrom": [[9.02, 7.674, 5.897], [9.438, 10.05, 13.003], [0.681, 7.301, 10.466], [6.569, 7.898, 8.507], [5.704, 0.952, 7.549], [10.302, 9.134, 11.88], [4.805, 5.719, 12.612], [2.914, 1.752, 9.44], [7.184, 9.766, 5.96], [5.627, 4.313, 5.331], [6.888, 3.154, 7.216], [6.744, 1.18, 12.016], [9.786, 10.264, 5.857], [10.114, 6.482, 6.235], [3.222, 9.884, 6.178], [6.782, 3.162, 5.588], [1.058, 2.621, 11.172], [0.306, 4.743, 12.172], [4.653, 4.762, 6.597], [9.652, 3.538, 5.872], [5.652, 6.054, 10.192], [9.61, 4.216, 9.915], [3.261, 10.345, 7.73], [5.446, 2.461, 9.633], [4.372, 5.587, 11.074], [1.863, 6.461, 9.658], [2.027, 9.839, 10.001], [10.365, 5.862, 13.256], [9.175, 4.836, 8.494], [6.327, 1.685, 5.097], [5.993, 0.391, 6.025], [7.139, 9.982, 10.064], [5.22, 8.668, 13.626], [0.166, 2.249, 5.73], [3.303, 5.57, 6.172], [1.138, 6.86, 13.373], [5.41, 5.811, 7.563], [2.508, 6.942, 6.59], [5.515, 9.195, 12.047], [7.99, 2.073, 12.793], [7.746, 8.79, 9.161], [2.224, 7.022, 8.182], [3.272, 8.268, 6.097], [9.987, 6.098, 7.827], [8.67, 9.215, 6.388], [1.891, 0.118, 5.556], [8.587, 7.84, 10.162], [4.352, 3.371, 7.434], [3.95, 1.913, 11.986], [10.084, 5.055, 5.425], [0.534, 0.724, 6.26], [5.442, 3.601, 14.187], [1.067, 7.062, 5.878], [6.244, 7.623, 14.322], [3.814, 4.132, 10.642], [8.748, 9.251, 8.009], [8.274, 3.358, 5.016], [9.363, 3.619, 7.455], [5.638, 2.512, 8.022], [3.669, 8.204, 13.542], [6.818, 10.074, 11.642], [3.136, 6.689, 10.701], [0.501, 4.054, 10.734], [4.597, 10.316, 5.457], [0.81, 0.624, 7.889], [6.348, 6.304, 8.763], [3.976, 2.504, 10.433], [9.775, 7.726, 11.21], [2.168, 0.381, 8.779], [7.698, 5.417, 8.758], [7.962, 9.466, 12.606], [1.479, 4.91, 9.71], [3.631, 6.375, 17.627], [4.122, 5.249, 15.94], [7.422, 9.319, 18.025], [1.967, 0.932, 23.551], [1.93, 9.687, 19.56], [0.308, 3.924, 20.215], [3.716, 7.331, 23.983], [3.716, 10.138, 23.924], [7.215, 10.14, 23.931], [7.218, 2.081, 23.982], [3.717, 4.888, 23.929], [8.698, 0.987, 16.734], [7.216, 4.071, 20.253], [10.366, 6.508, 19.721], [8.957, 4.935, 21.975], [3.302, 1.389, 14.825], [8.965, 7.656, 22.168], [8.966, 0.934, 23.554], [5.465, 10.183, 21.97], [2.038, 10.18, 17.442], [5.356, 5.073, 18.039], [5.709, 9.87, 19.739], [0.123, 9.055, 20.224], [1.967, 6.182, 23.556], [0.36, 2.014, 14.804], [7.183, 8.712, 20.42], [8.956, 10.183, 21.97], [4.929, 7.76, 17.309], [7.214, 4.89, 23.937], [5.466, 4.934, 21.974], [5.468, 0.933, 23.555], [7.044, 5.317, 15.668], [5.219, 4.632, 19.952], [3.777, 9.213, 20.257], [3.716, 2.079, 23.981], [0.217, 3.519, 22.456], [3.574, 0.87, 16.846], [1.843, 5.865, 20.126], [1.964, 4.93, 21.973], [7.323, 3.125, 17.386], [3.718, 8.768, 22.453], [1.967, 2.404, 22.164], [5.467, 7.656, 22.17], [1.964, 10.179, 21.968], [5.723, 4.019, 16.362], [8.967, 4.956, 19.588], [0.214, 10.138, 23.921], [0.217, 7.331, 23.981], [5.018, 0.015, 17.886], [0.365, 2.308, 17.463], [0.217, 8.768, 22.452], [2.0, 6.687, 16.222], [7.217, 3.524, 22.458], [8.856, 8.346, 19.287], [7.218, 7.332, 23.984], [3.717, 3.519, 22.455], [1.749, 1.106, 19.697], [6.946, 1.099, 17.595], [0.218, 2.079, 23.98], [8.965, 6.185, 23.559], [5.469, 2.406, 22.17], [7.94, 6.6, 18.831], [0.503, 6.605, 17.508], [5.468, 6.184, 23.56], [8.967, 2.407, 22.167], [0.215, 4.889, 23.927], [5.359, 10.14, 14.397], [1.612, 2.835, 18.84], [3.664, 3.534, 20.341], [1.966, 7.653, 22.166], [9.901, 8.273, 17.441], [7.216, 8.773, 22.456], [1.706, 2.163, 13.256], [5.27, 1.661, 14.016], [7.069, 5.442, 13.505], [3.048, 6.078, 14.252], [3.277, 2.543, 17.684], [9.565, 5.241, 14.495], [9.317, 3.258, 16.214], [6.881, 7.442, 16.767], [9.336, 1.154, 12.555], [9.206, 6.728, 12.368], [2.306, 3.901, 13.73], [1.989, 7.517, 18.736], [7.903, 3.621, 12.474], [5.481, 1.853, 16.182], [1.951, 4.978, 18.367], [7.455, 1.851, 14.321], [0.042, 0.114, 16.314], [9.733, 4.946, 17.645], [6.684, 1.062, 19.552], [1.64, 0.286, 12.886], [3.872, 6.188, 19.849], [9.899, 9.723, 14.464], [2.125, 8.848, 11.886]]}, "structure_after_r2SCAN": {"cell_angstrom": [10.5, 10.5, 29.0], "elements": "O Si O O O O O O O O O O O Si Si Si O O Si Si O O O O Si Si O Si Si O Si O Si O O O O Si O Si Si O O O Si O O O O O Si O O O O O O O Si O Si O Si O O Si Si Si Si O O O Hf O O Hf Hf O O O O O O O O O O O O Hf O O O Hf O Hf O O O O O O Hf O Hf O O Hf Hf Hf O O Hf O O O Hf Hf O O O O Hf O Hf Hf O Hf O Hf O Hf O O Hf Hf O O O Hf O O O Hf U U Eu Eu O O Eu Eu O O O O O O O O Eu O O O O O Eu", "tags": "01100111000100001100110111110001100100111000001010010110000111100011001111121122222111212221111211212221112211212222112211212122112221122211121211111111111111111111111", "positions_angstrom": [[9.02, 7.674, 5.897], [9.364, 10.187, 12.885], [0.608, 7.37, 10.397], [6.569, 7.898, 8.507], [5.704, 0.952, 7.549], [10.257, 9.268, 11.804], [4.746, 5.805, 12.539], [2.908, 1.764, 9.426], [7.184, 9.766, 5.96], [5.627, 4.313, 5.331], [6.888, 3.154, 7.216], [6.76, 1.41, 11.866], [9.786, 10.264, 5.857], [10.114, 6.482, 6.235], [3.222, 9.884, 6.178], [6.782, 3.162, 5.588], [1.091, 2.723, 11.184], [0.332, 4.914, 12.114], [4.653, 4.762, 6.597], [9.652, 3.538, 5.872], [5.645, 6.086, 10.19], [9.599, 4.216, 9.916], [3.261, 10.345, 7.73], [5.438, 2.486, 9.628], [4.315, 5.649, 11.009], [1.808, 6.525, 9.65], [1.999, 9.861, 9.985], [10.473, 6.045, 13.209], [9.175, 4.836, 8.494], [6.327, 1.685, 5.097], [5.993, 0.391, 6.025], [7.09, 10.109, 9.922], [5.264, 8.914, 13.493], [0.166, 2.249, 5.73], [3.303, 5.57, 6.172], [1.191, 7.116, 13.195], [5.41, 5.811, 7.563], [2.508, 6.942, 6.59], [5.419, 9.495, 11.911], [8.021, 2.23, 12.678], [7.711, 8.838, 9.147], [2.224, 7.022, 8.182], [3.272, 8.268, 6.097], [9.987, 6.098, 7.827], [8.67, 9.215, 6.388], [1.891, 0.118, 5.556], [8.5, 7.918, 10.214], [4.352, 3.371, 7.434], [3.939, 2.025, 11.968], [10.084, 5.055, 5.425], [0.534, 0.724, 6.26], [5.476, 3.822, 14.192], [1.067, 7.062, 5.878], [6.342, 7.858, 14.029], [3.791, 4.192, 10.556], [8.748, 9.251, 8.009], [8.274, 3.358, 5.016], [9.363, 3.619, 7.455], [5.638, 2.512, 8.022], [3.733, 8.397, 13.496], [6.758, 10.308, 11.488], [3.092, 6.744, 10.677], [0.497, 4.134, 10.724], [4.597, 10.316, 5.457], [0.81, 0.624, 7.889], [6.348, 6.304, 8.763], [3.956, 2.562, 10.39], [9.749, 7.83, 11.19], [2.168, 0.381, 8.779], [7.698, 5.417, 8.758], [7.888, 9.663, 12.444], [1.447, 4.968, 9.675], [3.918, 7.022, 17.39], [4.355, 5.772, 15.849], [7.744, 9.855, 17.737], [2.233, 1.632, 23.328], [2.244, 10.25, 19.278], [0.581, 4.428, 20.048], [3.982, 8.031, 23.759], [3.982, 10.838, 23.7], [7.481, 10.84, 23.708], [7.484, 2.781, 23.758], [3.983, 5.588, 23.705], [9.188, 1.545, 16.862], [7.501, 4.728, 20.061], [10.754, 7.116, 19.596], [9.223, 5.635, 21.752], [3.41, 1.739, 14.878], [9.232, 8.356, 21.944], [9.232, 1.634, 23.33], [5.731, 10.883, 21.746], [2.206, 10.643, 17.245], [5.809, 5.822, 17.815], [5.892, 10.526, 19.636], [0.395, 9.782, 19.948], [2.233, 6.883, 23.332], [0.465, 2.276, 14.707], [7.417, 9.386, 20.195], [9.222, 10.884, 21.746], [5.178, 8.354, 16.921], [7.481, 5.591, 23.713], [5.732, 5.635, 21.751], [5.734, 1.633, 23.331], [7.128, 5.608, 15.446], [5.553, 5.32, 19.717], [4.005, 9.753, 20.125], [3.983, 2.779, 23.758], [0.484, 4.219, 22.232], [3.706, 1.559, 17.062], [2.266, 6.691, 19.996], [2.23, 5.63, 21.749], [7.495, 3.516, 17.121], [3.985, 9.469, 22.229], [2.234, 3.104, 21.94], [5.733, 8.356, 21.946], [2.23, 10.879, 21.745], [5.788, 4.353, 16.336], [9.314, 5.585, 19.543], [0.481, 10.838, 23.697], [0.484, 8.031, 23.758], [5.168, 0.507, 17.837], [1.11, 3.092, 17.323], [0.483, 9.468, 22.228], [2.209, 7.218, 16.102], [7.483, 4.224, 22.235], [9.079, 9.01, 19.067], [7.484, 8.032, 23.76], [3.984, 4.22, 22.232], [2.765, 1.702, 19.084], [7.276, 1.483, 17.398], [0.485, 2.78, 23.757], [9.232, 6.885, 23.335], [5.735, 3.106, 21.946], [8.261, 7.22, 18.785], [0.761, 7.119, 17.421], [5.734, 6.884, 23.336], [9.233, 3.108, 21.944], [0.482, 5.589, 23.703], [5.412, 10.371, 14.301], [2.201, 3.614, 18.8], [3.932, 4.279, 20.122], [2.233, 8.353, 21.942], [10.155, 8.758, 17.27], [7.482, 9.473, 22.232], [1.821, 2.312, 13.216], [5.325, 1.874, 14.027], [6.969, 5.688, 13.302], [3.101, 6.262, 14.174], [3.986, 3.486, 17.499], [10.018, 5.44, 14.596], [9.73, 3.736, 16.203], [7.12, 7.656, 16.607], [9.355, 1.292, 12.458], [9.223, 6.852, 12.405], [2.4, 4.072, 13.591], [2.312, 8.218, 18.555], [7.974, 3.787, 12.438], [5.649, 2.108, 16.083], [2.262, 5.686, 18.288], [7.458, 1.923, 14.198], [0.24, 0.301, 16.069], [9.965, 5.537, 17.596], [6.986, 1.622, 19.308], [1.669, 0.408, 13.038], [4.259, 6.898, 19.594], [9.755, 9.843, 14.362], [2.139, 8.969, 11.935]]}, "run_times": ["melt and quench of 2 cells with the learned potential PET-MAD, 64 runs (167 atoms): 3,577 to 6,317 s each on 4 vCPUs (AMD EPYC, Intel Xeon).", "r²SCAN relaxation in VASP, 128 runs (167 atoms): 1,064 to 16,756 s each on 16 vCPUs (AMD EPYC, Intel Xeon).", "HSE06 single point in VASP, 4 runs (167 atoms): 1,799 to 2,546 s each on 16 vCPUs (AMD EPYC)."]}